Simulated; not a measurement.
{"formula": "ZrOF2", "space_group": "Pnna", "property": "refractive index and optical absorption", "method": {"name": "r²SCAN by independent particles, moved to HSE06's gap, without excitons, local fields, phonons or spin–orbit coupling", "program": "dft", "known_error": "In our tests on 54 crystals with direct gaps over 1.2 eV, it missed the refractive index measured below the gap by 3% on average, while Abbe numbers were about a quarter too high, and absorption near the edge was often only half the measured."}, "notes": ["The onsets share the error of HSE06's gap. In our tests on 19 crystals other than halides to which it gave over 6 eV, HSE06 missed the measured gap, mostly an edge of absorption, by 0.65 eV on average, and was usually too narrow.", "The remaining notes are on the crystal's structure and ground state.", "The gap of a halide in r²SCAN is typically 25 to 35% too narrow, by our tests."], "structure": {"cell": {"a": 5.49, "b": 5.653, "c": 9.247}, "sites": [["Zr", "4c", 0.25, 0, 0.1181], ["O", "4d", 0.1539, 0.25, 0.25], ["F", "8e", 0.0732, 0.173, 0.9324]], "relaxed_in": "r²SCAN", "starting_structure": "a calculated one from the Alexandria database"}, "values": {"refractive_index_at_long_wavelengths": 1.59, "electronic_permittivity": 2.52, "refractive_index_at_589_nm": 1.61, "refractive_index_at_589_nm_by_polarisation": {"along a": 1.51, "along b": 1.69, "along c": 1.61}, "birefringence_at_long_wavelengths": 0.16, "birefringence_at_589_nm": 0.176, "abbe_number": 45, "onset_of_direct_absorption_at_1_per_μm_eV": 6.32, "onset_above_band_gap_eV": 0.0, "onset_of_direct_absorption_at_10_per_μm_eV": 6.37, "direct_absorption_at_589_nm_per_μm": 0, "efficiency_of_an_ideal_solar_cell_0.5_μm_thick_by_direct_absorption_percent": 0.0}, "ground_state": {"method": "r²SCAN", "program": "dft", "energy_above_hull_meV_per_atom": 123, "magnetic_order": "none"}, "notes_on_the_results": {"notes": ["Every transition is moved up by 1.09 eV, which makes the least direct gap 6.32 eV, as in HSE06. That is also its band gap.", "The transition across r²SCAN's least direct gap, at Γ, is allowed: its Kane energy 2|p|²/m is 2.16 eV, as a mean over polarisations (0.00 along a, 6.5 along b and 0.00 along c). That is summed over the 2 transitions within about 0.03 eV of the lowest.", "Some polarisation reaches 1 per μm at 6.32 eV, and at 7.45 eV all of them do, a spread of 1.13 eV. By axis, it is first reached at 7.45 eV along a, 6.32 eV along b and 6.99 eV along c.", "Up to 13 eV, the mean ε₂, smoothed by 0.1 eV, has 6 peaks, of which the lowest in energy and the most prominent are 1.6 at 6.7 eV, 4.1 at 7.5 eV, 2.1 at 9.2 eV and 3.4 at 12.0 eV.", "The remaining notes are on the crystal's structure and ground state.", "Another structure of this formula, one from OQMD in space group Pca2_1, lies 78 meV per atom below the crystal."]}, "run_times": {"this_property": ["HSE06 single point with band energies (16 atoms, 18 k-points, bands at 8 k-points): 13 s on 16 vCPUs (AMD EPYC).", "r²SCAN single point with independent-particle optics (16 atoms, 75 k-points, 142 bands, k·p interpolation between the k-points): 64 s on 4 vCPUs (AMD EPYC).", "r²SCAN single point with independent-particle optics (16 atoms, 75 k-points, 1 k-point for the optics, 55 empty bands): 18 s on 4 vCPUs (AMD EPYC).", "Together these used 8.9 vCPU-minutes."]}}